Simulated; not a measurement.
{"material": "amorphous La₂Sr₂O₅ on 4H-SiC", "family": "amorphous insulators on GaN and silicon carbide", "design": {"channel": "4H-SiC", "host": "La", "guest": "Sr", "share": 0.5, "nitrogen": 0}, "what": "one cell of amorphous La₂Sr₂O₅", "formula": "La22Sr22O55", "method": "Quenched from the melt with the learned potential PET-MAD, which also gave the vibrations, and relaxed with its cell in r²SCAN (our DFT code). The gap with vibrations is from one snapshot, so its difference from the gap at rest is noisy. A gap is at Γ. It passes over one filled level for every 20 anions, and up to as many empty ones that are spread over fewer than ten atoms. The optical permittivity is from r²SCAN in VASP.", "check_against_measurements": {"summary": "Barriers for holes were compared with 18 photoemission values from three groups, mostly of simple oxides on GaN. A change of insulator within one group's values was 0.63 eV off, against 1.03 eV for predicting no change, but among the metal oxides alone it was hardly better than predicting no change. Barriers for electrons failed the same check (1.6 eV off, no better than no change), and oxynitrides, the interface's own dipole and the other properties are unchecked.", "properties": {"barrier for holes": {"bar": "missed, with an error in a change of 0.63 eV, where 0.5 was allowed and predicting no change gives 1.03", "least_change_taken_as_resolved": "0.65 eV"}}, "failed": {"barrier for electrons": "an error in a change of 1.63 eV, against a bar of 0.50 and 1.60 for predicting no change"}}, "known_limit": "Against 12 measured cases on GaN and SiC, ten of this method's conduction edges were within about 0.8 eV, as often high as low. MgO's was about 3 eV too low, and that of an oxide of Al and Ti 1.5 eV too high. So a change in the barrier for electrons between insulators was no better than predicting none.", "caveats": ["By our own rule, a cell is partly crystallised if its cations' strongest Bragg peak is over half a perfect crystal's. Glassy ones have 0.15 to 0.4 of it, and some lie between.", "The hybrid's gaps of these glasses can miss those of real films by about 2 eV either way. Silica's is 9.9 eV against a measured 8.9 (Afanas'ev and Stesmans, 2000), and MgO's barriers on GaN are 2.3 eV for holes and 0.1 for electrons, against a measured 1.2 and 2.8 (Supardan and colleagues, 2019)."], "quench_ps": 14.1, "partly_crystallised": false, "density_g_cm3": 4.824, "optical_permittivity_zz": 3.52, "gap_ev": {"r2scan": 2.808, "hse06": 3.739, "dielectric_dependent_pbe0": 4.739, "dielectric_dependent_pbe0_with_vibrations": 4.559}, "cations": {"La": {"anions_around": 5.364, "median_bond_angstrom": 2.414}, "Sr": {"anions_around": 5.227, "median_bond_angstrom": 2.51}}, "largest_force_left_ev_angstrom": 0.037, "structure_from_learned_potential": {"lattice_angstrom": [[12.674, 0.0, 0.0], [0.0, 12.674, 0.0], [0.0, 0.0, 12.674]], "sites_fractional": [["Sr", 0.4667, 0.1666, 0.8677], ["Sr", 0.357, 0.6694, 0.2307], ["O", 0.3775, 0.1166, 0.4908], ["La", 0.1556, 0.4291, 0.5865], ["La", 0.8829, 0.7117, 0.034], ["O", 0.8305, 0.1529, 0.7678], ["Sr", 0.4723, 0.6046, 0.5553], ["La", 0.7119, 0.0615, 0.6694], ["O", 0.0941, 0.9591, 0.9935], ["O", 0.981, 0.5948, 0.2571], ["Sr", 0.7234, 0.3168, 0.8334], ["O", 0.8907, 0.7541, 0.5428], ["Sr", 0.4299, 0.3476, 0.0935], ["La", 0.189, 0.9508, 0.3104], ["O", 0.7181, 0.7626, 0.3507], ["O", 0.3317, 0.9475, 0.9707], ["O", 0.7975, 0.9935, 0.5183], ["Sr", 0.4748, 0.2432, 0.6042], ["O", 0.5988, 0.2732, 0.0108], ["O", 0.5488, 0.3096, 0.7672], ["La", 0.5186, 0.626, 0.0261], ["La", 0.1833, 0.8078, 0.0082], ["Sr", 0.1319, 0.6349, 0.3919], ["O", 0.8386, 0.653, 0.8628], ["O", 0.1011, 0.4206, 0.968], ["O", 0.8535, 0.384, 0.9668], ["O", 0.0313, 0.3453, 0.2053], ["O", 0.7311, 0.6425, 0.1138], ["La", 0.4295, 0.898, 0.1124], ["O", 0.4692, 0.6039, 0.3694], ["Sr", 0.958, 0.9873, 0.1184], ["O", 0.3932, 0.4796, 0.96], ["La", 0.4419, 0.141, 0.325], ["O", 0.0142, 0.9297, 0.7051], ["La", 0.9748, 0.2765, 0.0419], ["La", 0.4555, 0.4587, 0.7949], ["Sr", 0.7546, 0.1431, 0.4081], ["Sr", 0.7126, 0.8134, 0.5339], ["O", 0.8542, 0.1383, 0.0807], ["La", 0.6309, 0.6011, 0.2973], ["O", 0.0656, 0.6571, 0.0211], ["O", 0.2517, 0.8263, 0.1886], ["Sr", 0.6873, 0.8363, 0.1831], ["La", 0.8666, 0.5722, 0.5747], ["La", 0.6742, 0.1449, 0.1044], ["La", 0.8999, 0.7374, 0.3358], ["O", 0.0205, 0.5055, 0.4876], ["O", 0.8488, 0.291, 0.4615], ["O", 0.321, 0.2273, 0.9788], ["O", 0.6143, 0.513, 0.8888], ["O", 0.2241, 0.3091, 0.4774], ["O", 0.586, 0.0316, 0.804], ["O", 0.1005, 0.2796, 0.6809], ["O", 0.8688, 0.8803, 0.9328], ["O", 0.0926, 0.1803, 0.9349], ["O", 0.2284, 0.7436, 0.8329], ["Sr", 0.9525, 0.4989, 0.845], ["La", 0.9132, 0.7919, 0.7512], ["O", 0.5427, 0.4975, 0.16], ["O", 0.3577, 0.7132, 0.0202], ["Sr", 0.9167, 0.2649, 0.6333], ["O", 0.3508, 0.0277, 0.2182], ["O", 0.6059, 0.976, 0.0722], ["O", 0.2331, 0.4938, 0.7552], ["Sr", 0.9808, 0.0432, 0.8526], ["Sr", 0.701, 0.4548, 0.051], ["Sr", 0.1571, 0.2355, 0.308], ["O", 0.6753, 0.6277, 0.6047], ["Sr", 0.9156, 0.4213, 0.3475], ["Sr", 0.2344, 0.5692, 0.9319], ["O", 0.0662, 0.8244, 0.3785], ["O", 0.0153, 0.6251, 0.7051], ["O", 0.7343, 0.8467, 0.7309], ["O", 0.115, 0.0748, 0.2001], ["O", 0.6529, 0.192, 0.5599], ["O", 0.4673, 0.6426, 0.747], ["O", 0.5822, 0.7747, 0.9184], ["La", 0.6616, 0.6571, 0.7829], ["La", 0.2032, 0.2997, 0.8481], ["O", 0.1259, 0.0675, 0.4484], ["O", 0.6197, 0.1538, 0.2737], ["Sr", 0.4075, 0.8077, 0.8413], ["O", 0.8793, 0.8304, 0.1811], ["La", 0.2235, 0.0867, 0.0438], ["O", 0.3513, 0.2808, 0.2638], ["La", 0.1868, 0.665, 0.6849], ["La", 0.0941, 0.5104, 0.1441], ["Sr", 0.9848, 0.9406, 0.5194], ["La", 0.6847, 0.9206, 0.9036], ["O", 0.3256, 0.2157, 0.7313], ["O", 0.5227, 0.7486, 0.1776], ["O", 0.4889, 0.4189, 0.5382], ["O", 0.2293, 0.5344, 0.2596], ["La", 0.2238, 0.1499, 0.5792], ["O", 0.8308, 0.4252, 0.693], ["O", 0.7693, 0.5245, 0.4092], ["Sr", 0.3613, 0.4351, 0.3833], ["Sr", 0.6842, 0.3907, 0.5376], ["O", 0.2577, 0.5882, 0.5308]]}, "structure_after_r2scan": {"lattice_angstrom": [[12.516, -0.199, -0.225], [-0.199, 12.637, 0.138], [-0.225, 0.138, 12.769]], "sites_fractional": [["Sr", 0.449, 0.1452, 0.8625], ["Sr", 0.3586, 0.6728, 0.2249], ["O", 0.3626, 0.1097, 0.4917], ["La", 0.1532, 0.4254, 0.5851], ["La", 0.8881, 0.7124, 0.0324], ["O", 0.8101, 0.1399, 0.777], ["Sr", 0.4708, 0.5946, 0.557], ["La", 0.6937, 0.0518, 0.6655], ["O", 0.1027, 0.9605, 0.9893], ["O", 0.9814, 0.592, 0.2489], ["Sr", 0.7158, 0.3149, 0.84], ["O", 0.8904, 0.758, 0.5506], ["Sr", 0.4327, 0.3468, 0.0948], ["La", 0.1911, 0.9496, 0.312], ["O", 0.727, 0.7687, 0.3466], ["O", 0.3448, 0.9636, 0.9697], ["O", 0.7886, 0.9953, 0.522], ["Sr", 0.4648, 0.2418, 0.6071], ["O", 0.604, 0.2796, 0.0172], ["O", 0.537, 0.3032, 0.7724], ["La", 0.5261, 0.6323, 0.0291], ["La", 0.1904, 0.8103, 0.0005], ["Sr", 0.1424, 0.6355, 0.3895], ["O", 0.8437, 0.6561, 0.8594], ["O", 0.1036, 0.4185, 0.9684], ["O", 0.8529, 0.3874, 0.9709], ["O", 0.0254, 0.3453, 0.2082], ["O", 0.7325, 0.6479, 0.1108], ["La", 0.4363, 0.9032, 0.115], ["O", 0.4667, 0.6126, 0.3723], ["Sr", 0.9623, 0.9863, 0.1086], ["O", 0.3952, 0.4874, 0.9693], ["La", 0.4392, 0.1469, 0.3341], ["O", 0.017, 0.9414, 0.6985], ["La", 0.9735, 0.2756, 0.0439], ["La", 0.4553, 0.4576, 0.8082], ["Sr", 0.7508, 0.1455, 0.4123], ["Sr", 0.712, 0.8094, 0.5287], ["O", 0.8518, 0.136, 0.0875], ["La", 0.6285, 0.6057, 0.301], ["O", 0.0697, 0.6559, 0.0138], ["O", 0.2511, 0.829, 0.1866], ["Sr", 0.7005, 0.8367, 0.175], ["La", 0.8695, 0.5724, 0.578], ["La", 0.673, 0.1469, 0.1107], ["La", 0.9054, 0.728, 0.335], ["O", 0.0224, 0.5156, 0.4861], ["O", 0.8461, 0.2964, 0.4683], ["O", 0.3238, 0.231, 0.9726], ["O", 0.6165, 0.5136, 0.8929], ["O", 0.2184, 0.3085, 0.4784], ["O", 0.5593, 0.0042, 0.7905], ["O", 0.091, 0.2734, 0.6801], ["O", 0.8742, 0.8845, 0.9363], ["O", 0.0872, 0.1811, 0.94], ["O", 0.2355, 0.7504, 0.8264], ["Sr", 0.9536, 0.5019, 0.8475], ["La", 0.9201, 0.7943, 0.7459], ["O", 0.5469, 0.499, 0.1659], ["O", 0.365, 0.726, 0.02], ["Sr", 0.9028, 0.2567, 0.6429], ["O", 0.3601, 0.0289, 0.2208], ["O", 0.6122, 0.9773, 0.0647], ["O", 0.2343, 0.4875, 0.7578], ["Sr", 0.9834, 0.0429, 0.8484], ["Sr", 0.7044, 0.4558, 0.0568], ["Sr", 0.1496, 0.2305, 0.3099], ["O", 0.6754, 0.6242, 0.6047], ["Sr", 0.917, 0.4241, 0.3497], ["Sr", 0.2354, 0.571, 0.9297], ["O", 0.0742, 0.8197, 0.3866], ["O", 0.02, 0.6272, 0.7063], ["O", 0.7369, 0.8471, 0.7287], ["O", 0.1181, 0.074, 0.1981], ["O", 0.6426, 0.1902, 0.5571], ["O", 0.4663, 0.6418, 0.7471], ["O", 0.5942, 0.7755, 0.9176], ["La", 0.6626, 0.6607, 0.7819], ["La", 0.1974, 0.2973, 0.8463], ["O", 0.1143, 0.0664, 0.4387], ["O", 0.6151, 0.1566, 0.2764], ["Sr", 0.419, 0.8234, 0.8387], ["O", 0.8936, 0.8275, 0.1822], ["La", 0.2289, 0.0897, 0.0493], ["O", 0.3447, 0.2801, 0.2614], ["La", 0.1957, 0.6622, 0.6832], ["La", 0.0933, 0.5093, 0.1426], ["Sr", 0.9789, 0.9401, 0.5137], ["La", 0.6912, 0.927, 0.8989], ["O", 0.3115, 0.2009, 0.7303], ["O", 0.5308, 0.7505, 0.1803], ["O", 0.4906, 0.4107, 0.5251], ["O", 0.2306, 0.5353, 0.2596], ["La", 0.2086, 0.145, 0.5797], ["O", 0.8307, 0.4212, 0.6965], ["O", 0.7763, 0.5326, 0.4075], ["Sr", 0.3576, 0.4334, 0.3785], ["Sr", 0.6837, 0.3901, 0.5342], ["O", 0.2633, 0.5821, 0.5325]]}, "run_times": ["r²SCAN and HSE06 on the channel's crystal in our DFT code (8 atoms): 8 s on 16 vCPUs (Intel Xeon).", "melt, quench and vibrations of the glass with PET-MAD, 6 runs (99 atoms): 923 to 1,396 s each on 4 vCPUs (AMD EPYC, Intel Xeon).", "r²SCAN relaxation of the glass in our DFT code, 6 runs (99 atoms): 155 to 805 s each on 16 vCPUs (AMD EPYC, Intel Xeon).", "levels of the glass in our DFT code, once with HSE06 and twice with dielectric-dependent PBE0, 6 runs (99 atoms): 366 to 593 s each on 16 vCPUs (AMD EPYC).", "melt and quench of the insulator on the channel with PET-MAD, 10 runs (270 atoms): 919 to 2,736 s each on 16 vCPUs (AMD EPYC, Intel Xeon).", "r²SCAN relaxation of the stack in our DFT code, 10 runs (366 atoms): 304 to 736 s each on 16 vCPUs (AMD EPYC, Intel Xeon)."]}